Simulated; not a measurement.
{"formula": "Tl2MgGeSe4", "space_group": "I-42m", "property": "orbital make-up of the electronic states", "method": {"name": "r²SCAN+rVV10, with Löwdin's projections of the states", "program": "our DFT code", "known_error": "In our tests on 61 crystals, our DFT code and VASP agreed within 0.05 eV on a centre and 1 point on a share nine times in ten, but another choice of orbitals often changes a share by 10 to 60% of itself, and typically moves a centre by 0.1 eV, or by 0.3 for an early metal's d and 0.7 for a metal's p."}, "notes": ["Our DFT code projects the states on free atoms' orbitals, made orthogonal by Löwdin's method, and our own script averages over energy, so counts and shares are approximate.", "A shell's centre is the mean energy of the middle 80% of its filled states, over all its element's atoms, and its marks are the means around their 10% and 90% points. Its count includes its share of the bonds, so a formally empty shell has one too.", "Energies are from the valence-band top, and states are counted down to −17 eV. A shell may have gaps between its marks, so its centre is a mean and needn't be a level. Weight in a distant band can pull a mark far out, and the centre too.", "The shares of the highest filled and the lowest empty state are means over any states that are degenerate with them. Those within 0.3 eV can differ, since a flatter band nearby can outweigh that state.", "The rest of the states lies in shells that aren't named, such as most elements' outer s, or in no orbital, as between the atoms. Most metals' empty p shells aren't projected on, so their neighbours' counts and shares take in part of that weight.", "These states are calculated without spin–orbit coupling, which would split Se 4p and Tl 6p.", "The remaining notes are on the crystal's structure and ground state.", "Without spin–orbit coupling, a narrow gap in r²SCAN+rVV10 of a compound of Sb, Te, Hg or Tl can be too wide as well as too narrow.", "With spin–orbit coupling a gap in r²SCAN+rVV10 is usually too narrow, so it needn't be nearer the real one than the gap without."], "structure": {"cell": {"a": 8.029, "c": 6.583}, "sites": [["Tl", "4c", 0, 0.5, 0], ["Mg", "2a", 0, 0, 0], ["Ge", "2b", 0, 0, 0.5], ["Se", "8i", 0.1642, 0.1642, 0.2754]], "relaxed_in": "r²SCAN+rVV10", "starting_structure": "a calculated one, made by putting other elements into a structure from the Materials Project or the Crystallography Open Database and relaxing it with the learned potential PET-OMat"}, "values": {"filled_shells": {"Tl 6s": {"electrons_per_atom": 1.8, "centre_eV": -4.56, "lower_mark_eV": -6.5, "upper_mark_eV": -1.0}, "Tl 6p": {"electrons_per_atom": 1.1, "centre_eV": null, "lower_mark_eV": null, "upper_mark_eV": -1.5}, "Ge 4s": {"electrons_per_atom": 1.3, "centre_eV": -9.54, "lower_mark_eV": -14.0, "upper_mark_eV": -7.3}, "Ge 4p": {"electrons_per_atom": 2.3, "centre_eV": null, "lower_mark_eV": null, "upper_mark_eV": -2.6}, "Se 4p": {"electrons_per_atom": 4.6, "centre_eV": -2.27, "lower_mark_eV": -5.2, "upper_mark_eV": -0.9}}, "shares_within_0.3_eV_of_the_valence_band_top_percent": {"Se 4p": 71, "Tl 6s": 26, "Tl 6p": 1, "the rest": 2}, "shares_within_0.3_eV_of_the_conduction_band_bottom_percent": {"Tl 6p": 72, "Se 4p": 9, "Ge 4p": 4, "Ge 4s": 2, "Tl 6s": 1, "the rest": 14}, "shares_of_the_highest_filled_state_percent": {"Se 4p": 71, "Tl 6s": 27, "the rest": 2}, "shares_of_the_lowest_empty_state_percent": {"Tl 6p": 80, "Ge 4p": 4, "Se 4p": 1, "the rest": 15}}, "ground_state": {"method": "r²SCAN+rVV10", "program": "our DFT code", "energy_above_hull_meV_per_atom": 0, "magnetic_order": "none"}, "notes_on_the_results": {"notes": ["Part of Tl 6p lies far down, among the s bands, which pull its lower mark down to −13.0 eV, and can pull its centre too, which comes out at −4.57 eV, so neither is given as a value.", "Part of Ge 4p lies far down, among the s bands, which pull its lower mark down to −12.8 eV, and can pull its centre too, which comes out at −5.67 eV, so neither is given as a value."]}, "run_times": {"this_property": ["Our DFT code, r²SCAN+rVV10 single point with density of states (8 atoms, 6×6×6 k-mesh, 11×11×11 k-mesh for the density of states): 14 s on 16 vCPUs (AMD EPYC)."]}}